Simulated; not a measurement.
{"formula": "Sr3Fe3NbSi2O14", "space_group": "P321", "property": "orbital make-up of the electronic states", "method": {"name": "r²SCAN+U (U = 2.5 eV on Fe), with Löwdin's projections of the states", "program": "our DFT code", "known_error": "In our tests on eleven compounds of Cr to Ni, VASP's U, which acts on other orbitals than our DFT code's, gave the d states 1 to 9 points more of the valence edge, in one made the lowest empty state another band's, and moved the d states' centre up by up to 0.4 eV and the anion's p down by up to 0.6 in the five where those were compared, while another choice of orbitals often changes a share by 10 to 60% of itself."}, "notes": ["Our DFT code projects the states on free atoms' orbitals, made orthogonal by Löwdin's method, and our own script averages over energy, so counts and shares are approximate.", "A shell's centre is the mean energy of the middle 80% of its filled states, over all its element's atoms, and its marks are the means around their 10% and 90% points. Its count includes its share of the bonds, so a formally empty shell has one too.", "What a shell has below the lowest energy that is counted, as in the 2s bands of N, O and F, is left out, so its count can be short.", "Energies are from the valence-band top, and states are counted down to −12 eV. A shell may have gaps between its marks, so its centre is a mean and needn't be a level. Weight in a distant band can pull a mark far out, and the centre too.", "The U lowers the filled states of the shell that it acts on and raises the empty ones, so these figures depend on its size.", "The shares of the highest filled and the lowest empty state are means over any states that are degenerate with them. Those within 0.3 eV can differ, since a flatter band nearby can outweigh that state.", "The rest of the states lies in shells that aren't named, such as most elements' outer s, or in no orbital, as between the atoms. Most metals' empty p shells aren't projected on, so their neighbours' counts and shares take in part of that weight.", "The empty d shell of Sr is projected on for the shares, and not for the counts.", "The d shell of Sr is wide enough to take in part of the neighbours' states, so its weight in the filled states can be too high.", "The remaining notes are on the crystal's structure and ground state.", "In our tests on oxides, the gap in r²SCAN with a U missed measured ones by 0.5 eV on average, and was about as often too wide as too narrow.", "r²SCAN+U can choose the wrong magnetic order, or give one to a crystal that really has none."], "caution": "The crystal's structure or ground state is in some doubt; see the notes after the results.", "values": {"filled_shells": {"Fe 3d": {"electrons_per_atom": 5.7, "centre_eV": -5.18, "lower_mark_eV": -6.7, "upper_mark_eV": -1.4}, "Nb 4d": {"electrons_per_atom": 2.5, "centre_eV": -3.64, "lower_mark_eV": -5.2, "upper_mark_eV": -1.7}, "Si 3p": {"electrons_per_atom": 0.9, "centre_eV": -3.82, "lower_mark_eV": -5.6, "upper_mark_eV": -1.9}, "O 2p": {"electrons_per_atom": 5.2, "centre_eV": -2.3, "lower_mark_eV": -5.0, "upper_mark_eV": -0.6}}, "shares_within_0.3_eV_of_the_valence_band_top_percent": {"O 2p": 81, "Fe 3d": 15, "Sr 4d": 1, "Nb 4d": 1, "the rest": 3}, "shares_within_0.3_eV_of_the_conduction_band_bottom_percent": {"Fe 3d": 83, "O 2p": 9, "Nb 4d": 6, "Sr 4d": 1, "the rest": 2}, "shares_of_the_highest_filled_state_percent": {"O 2p": 79, "Fe 3d": 17, "the rest": 3}, "shares_of_the_lowest_empty_state_percent": {"Fe 3d": 86, "Nb 4d": 5, "O 2p": 5, "Sr 4d": 1, "the rest": 2}, "other_spins_edge_below_the_valence_band_top_eV": 0.27, "other_spins_edge_above_the_conduction_band_bottom_eV": 0.12, "top_and_bottom_have_opposite_spins": true}, "structure": {"cell": {"a": 8.321, "c": 5.141}, "sites": [["Sr", "3e", 0.4302, 0, 0], ["Fe", "3f", 0.752, 0, 0.5], ["Nb", "1a", 0, 0, 0], ["Si", "2d", "1/3", "2/3", 0.4606], ["O", "2d", "1/3", "2/3", 0.7718], ["O", "6g", 0.0841, 0.2187, 0.7688], ["O", "6g", 0.1669, 0.6923, 0.3289]], "relaxed_in": "r²SCAN+U (U = 2.5 eV on Fe)", "starting_structure": "a calculated one from the Materials Cloud three-dimensional crystals database, as copied in the data set Massive Atomic Diversity"}, "ground_state": {"method": "r²SCAN+U", "program": "our DFT code", "energy_above_hull_meV_per_atom": 13, "magnetic_order": "ferrimagnetic", "kind_of_order_is_decided_in_this_method": false}, "notes_on_the_results": {"notes": ["The remaining notes are on the crystal's structure and ground state.", "The magnetic order is undecided, since most of the net moment is that of Fe spins, alone or in chains or layers, on which the other spins' couplings largely cancel, and no order was obtained that differs only in that these alternate.", "A non-collinear magnetic order, of which none was calculated, is likely to be lower."]}, "run_times": {"this_property": ["Our DFT code, r²SCAN+U single point with density of states, 2 runs (23 atoms, 80 k-points, 704-point k-mesh for the density of states, spin-polarised): 3.5 to 4.3 min each on 16 vCPUs.", "Of these, the runs added for the analysis of the shells used 69 vCPU-minutes.", "Of these, the runs added for the analysis of the band edges used 56 vCPU-minutes."]}}